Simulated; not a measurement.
{"formula": "BaNd2Sc2O7", "space_group": "P4_2/mnm", "property": "relaxed structure and formation energy", "method": {"name": "r²SCAN", "program": "our DFT code", "known_error": "On compounds of trivalent lanthanides with 4f in the core in our tests, it missed measured volumes by 1.5% and five formation enthalpies by 0.1 eV per atom on average. Its competing phases and elements may have used any of our builds. Put on one zero, their energies agreed within 0.13 meV per atom in nine of ten, but about one magnetic run in fifty ended in another state."}, "notes": ["A learned potential took the relaxation's first steps, and DFT finished it. No distortion of lower symmetry was looked for, except any that an order of spins or orbitals brings, so the crystal may be unstable against one.", "The hull is built from a list of measured and predicted phases of these elements, in the same method. Most of those were relaxed by a learned potential and then loosely by DFT, which in a few left the potential's cell as it was.", "A label such as O1 counts that element's sites, in the structure's order.", "Our list of phases has no other structure of this formula, so none was compared.", "Nd is calculated as trivalent, with its 4f electrons held in the core, so their moment and levels are left out. Its PAW file is pslibrary's, regenerated with an added f projector that was set by agreement with VASP.", "Holding 4f in the core leaves false steps in formation energy from one lanthanide to the next. In our tests against measurement, and relative to La₂O₃, the sesquioxides in plain r²SCAN are bound too weakly by 0.4 eV for each Pr, 0.25 for Nd and 0.1 for Sm, and too strongly by up to 0.1 for Tb to Er and 0.2 for Tm. Gd's and Lu's, with 4f in the valence, are 0.15 and 0.2 too weak on that scale. The steps are smaller in alloys. The energy above the hull mostly cancels these steps. A frozen 4f shell overstates the lanthanides' contraction. In our r²SCAN tests against measured cells, insulators' volumes were typically 2% too large with Pr or Nd and 1 to 2% too small with Dy to Tm, against 0.5% too large with Y, La or Lu.", "The gap in r²SCAN is usually too narrow, but the 4f levels that are left out, above all Pr's and Tb's, can really lie inside a wide gap, and make the real one narrower still."], "values": {"formation_energy_eV_per_atom": -3.657, "energy_above_hull_meV_per_atom": 0, "band_gap_eV": 4.1, "gap_is_direct": false, "least_direct_gap_eV": 4.2, "density_g_per_cm3": 6.08, "volume_Å3_per_atom": 14.27, "magnetic_order_without_4f_moments": "none", "dimensions_of_bonding": 3, "is_polar": false, "nearest_neighbours_Å": {"Sc–O": 2.07, "Nd–O": 2.29, "Ba–O": 2.75}, "neighbours": {"Ba": "12 O at 2.75 to 3.37 Å [distorted BaO₁₂ cuboctahedron]", "Nd": "7 O at 2.29 to 2.60 Å [2 more O at 3.45 Å]", "Sc": "6 O at 2.07 to 2.27 Å [ScO₆ octahedron, angles 79 to 99°]", "O1": "2 Sc at 2.12 Å (172° apart), 2 Nd at 2.60 Å and 2 Ba at 2.75 Å", "O2 and O4": "2 Sc at 2.07 Å (149 to 167° apart), 2 Nd at 2.52 Å and 2 Ba at 3.08 to 3.37 Å", "O3": "2 Sc at 2.08 Å (168° apart) and 4 Ba (2 at 2.77 and 2 at 3.05 Å)", "O5": "1 Sc at 2.27 Å and 3 Nd (1 at 2.29 and 2 at 2.46 Å)"}, "shortest_distances_of_other_pairs_Å": {"Nd–Sc": 3.27, "Ba–Sc": 3.55, "Nd–Nd": 3.7, "Ba–Nd": 3.75, "Ba–Ba": 3.94, "Sc–Sc": 3.99}, "lowest_mixture_of_other_formulas": [{"formula": "NdScO3", "space_group": "Pnma", "share_of_atoms": 0.5, "formation_energy_eV_per_atom": -3.788, "structure_is_from": "the Materials Project"}, {"formula": "Ba3Sc4O9", "space_group": "R-3", "share_of_atoms": 0.267, "formation_energy_eV_per_atom": -3.522, "structure_is_by_analogy": true}, {"formula": "BaNd2O4", "space_group": "Pnma", "share_of_atoms": 0.233, "formation_energy_eV_per_atom": -3.392, "structure_is_from": "the Materials Project"}], "energy_above_that_mixture_meV_per_atom": -32}, "structure": {"cell": {"a": 5.803, "c": 20.348}, "sites": [["Ba", "4f", 0.2401, 0.2401, 0], ["Nd", "8j", 0.2256, 0.2256, 0.184], ["Sc", "8j", 0.2428, 0.2428, 0.3986], ["O", "4e", 0, 0, 0.0941], ["O", "4e", 0, 0, 0.3715], ["O", "4g", 0.2842, 0.7158, 0], ["O", "8h", 0, 0.5, 0.1131], ["O", "8j", 0.3123, 0.3123, 0.2908]], "relaxed_in": "r²SCAN", "before_relaxation": {"source": "a calculated one from the Materials Project", "space_group": "P4_2/mnm", "cell": {"a": 5.854, "c": 20.454}, "sites": [["Ba", "4f", 0.2385, 0.2385, 0], ["Nd", "8j", 0.2234, 0.2234, 0.1844], ["Sc", "8j", 0.2416, 0.2416, 0.3983], ["O", "4e", 0, 0, 0.0935], ["O", "4e", 0, 0, 0.37], ["O", "4g", 0.2844, 0.7156, 0], ["O", "8h", 0, 0.5, 0.1137], ["O", "8j", 0.3144, 0.3144, 0.2902]]}}, "notes_on_the_results": {"notes": ["Through its 12 O, Ba shares faces with 4 Ba, 2 Nd and 8 Sc, and corners with 4 Ba and 8 Nd. Through its 7 O, Nd shares faces with 1 Ba, 1 Nd and 2 Sc, edges with 2 Sc, and corners with 4 Ba, 7 Nd and 1 Sc. Through its 6 O, Sc shares faces with 4 Ba and 2 Nd, edges with 2 Nd, and corners with 1 Nd and 5 Sc (Sc–O–Sc 149 to 172°).", "The formation energy is relative to bcc Ba, double hcp Nd, hcp Sc (ferromagnetic in r²SCAN, unlike the real metal; the moments lower that metal by about 40 meV per Sc atom) and O₂ molecules.", "The relaxed crystal is itself among the listed phases, one from the Materials Project, and the Materials Project or the COD lists a sample in its space group.", "No moments survive from a start with parallel spins.", "The band gap is indirect, from a point near k = (0.26, 0.26, 0) to Γ. The least direct gap lies at Γ. Here k is in the reciprocal axes of the conventional cell."]}, "run_times": {"relaxation_and_ground_state": ["The learned potential PET-OMat, first guess at the structure, which DFT may not use (48 atoms): 25 s on 4 vCPUs (AMD EPYC).", "Our DFT code, r²SCAN single point (48 atoms, 16 k-points, spin-polarised): 23 s on 16 vCPUs (AMD EPYC).", "Our DFT code, r²SCAN single point (48 atoms, 64 k-points): 45 s on 4 vCPUs (Intel Xeon 6975P-C).", "Our DFT code, r²SCAN relaxation (48 atoms, 16 k-points, 6 steps): 37 s on 4 vCPUs (AMD EPYC 9R45).", "Our DFT code, r²SCAN single point with band energies, 3 runs (48 atoms, 16 k-points): from 36 s (bands at 14 k-points) to 1.8 min (bands at 30 k-points) on 4 vCPUs, summing to 3.9 min.", "Together these used 29 vCPU-minutes."]}}